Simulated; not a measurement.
{"formula": "Pt4CuZn8", "space_group": "Pmm2", "property": "Bader charges", "method": {"name": "r²SCAN, with Bader's analysis of the density", "program": "our DFT code", "known_error": "In our tests on over 100 crystals, our DFT code's and VASP's mean charges of an element differed by 0.01 e in the median, and by about 0.3 e at most, in perchlorates, where our DFT code's match a calculation with all the electrons."}, "notes": ["Sites are numbered by element in the order of the structure's list, and are given only where an element's atoms differ by 0.05 e or more.", "A Bader charge is not an oxidation state: in a salt it's usually smaller, and in an alloy it also counts how the atoms share the space.", "Our own script averages the atoms' charges, and gives any maximum of the density on a bond between two like atoms of a non-metal or metalloid to those atoms.", "Electrons between the atoms, as in an electride, count as an atom's unless the density has a maximum there.", "The values leave out spin–orbit coupling."], "values": {"mean_charges_e": {"Pt": -0.86, "Cu": 0.02, "Zn": 0.43}, "charges_of_unlike_sites_e": {"Pt1": -0.89, "Pt2": -0.88, "Pt3": -0.93, "Pt4": -0.74, "Zn1": 0.41, "Zn2": 0.48, "Zn3": 0.51, "Zn4": 0.21, "Zn5": 0.53, "Zn6": 0.29, "Zn7": 0.56, "Zn8": 0.43}, "mean_basin_volumes_Å3": {"Pt": 19.6, "Cu": 12.1, "Zn": 12.1}}, "structure": {"cell": {"a": 2.776, "b": 4.277, "c": 15.751}, "sites": [["Pt", "1a", 0, 0, 0], ["Pt", "1b", 0, 0.5, 0.1909], ["Pt", "1c", 0.5, 0, 0.4339], ["Pt", "1d", 0.5, 0.5, 0.6454], ["Cu", "1a", 0, 0, 0.7293], ["Zn", "1a", 0, 0, 0.29], ["Zn", "1a", 0, 0, 0.5803], ["Zn", "1b", 0, 0.5, 0.4919], ["Zn", "1b", 0, 0.5, 0.7969], ["Zn", "1c", 0.5, 0, 0.1419], ["Zn", "1c", 0.5, 0, 0.8632], ["Zn", "1d", 0.5, 0.5, 0.0306], ["Zn", "1d", 0.5, 0.5, 0.3362]], "relaxed_in": "r²SCAN", "starting_structure": "a calculated one from the Alexandria database"}, "ground_state": {"method": "r²SCAN", "program": "our DFT code", "energy_above_hull_meV_per_atom": 77, "magnetic_order": "none"}, "run_times": {"this_property": ["Our DFT code, r²SCAN single point with Bader charges (13 atoms, 540 k-points): 50 s on 16 vCPUs (Intel Xeon)."]}}